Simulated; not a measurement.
{"formula": "YSiO2N", "space_group": "C2/c", "property": "point defect", "of": {"defect": "O vacancy", "site": ["O", "8f", 0.1383, 0.1535, 0.1982]}, "method": {"name": "HSE06 supercell at one k-point, with the atoms held where r²SCAN left them after a search in PBEsol, and corrected for its size", "program": "VASP 6.6.1, with our DFT code for the band gap and the permittivities, and pydefect 0.10.1 for the correction", "known_error": "Seven anion vacancies' levels were 0.5 eV from measured ones on average."}, "notes": ["A charge more negative than −2 would be unusual for this defect, and isn't counted.", "Each charge's spin was chosen at a k-point that splits degenerate levels, and in PBEsol unless another came close there, so a higher one may be the true one.", "The remaining notes are on the crystal's structure and ground state.", "The gap in r²SCAN is typically 20 to 30% too narrow, by our tests."], "caution": "Some of these results are doubtful; see the notes after them.", "structure": {"cell": {"a": 7.03, "b": 12.197, "c": 18.19, "beta": 90.86}, "sites": [["Y", "4a", 0, 0, 0], ["Y", "4e", 0, 0.0084, 0.25], ["Y", "4e", 0, 0.3186, 0.25], ["Y", "4e", 0, 0.6551, 0.25], ["Y", "8f", 0.0196, 0.3344, 0.5006], ["Si", "8f", 0.0798, 0.1722, 0.6288], ["Si", "8f", 0.205, 0.2106, 0.1211], ["Si", "8f", 0.2161, 0.4562, 0.125], ["O", "8f", 0.1383, 0.1535, 0.1982], ["O", "8f", 0.1435, 0.1555, 0.042], ["O", "8f", 0.1641, 0.4841, 0.7028], ["O", "8f", 0.1663, 0.483, 0.5465], ["O", "8f", 0.1942, 0.1769, 0.708], ["O", "8f", 0.1966, 0.175, 0.5516], ["N", "8f", 0.0421, 0.0524, 0.8732], ["N", "8f", 0.0538, 0.2888, 0.8746], ["N", "8f", 0.0966, 0.3355, 0.123]], "relaxed_in": "r²SCAN", "starting_structure": "a measured one from the Crystallography Open Database"}, "values": {"host_band_gap_eV": 5.77, "stable_charges": null, "transition_levels": [{"charges": "+2/+1", "above_valence_band_eV": 2.62, "below_conduction_band_eV": 3.15}, {"charges": "+1/0", "above_valence_band_eV": 2.76, "below_conduction_band_eV": 3.01}, {"charges": "0/-2", "above_valence_band_eV": null, "below_conduction_band_eV": null}]}, "ground_state": {"method": "r²SCAN", "program": "our DFT code", "energy_above_hull_meV_per_atom": 0, "magnetic_order": "none"}, "notes_on_the_results": {"notes": ["By its imaginary polar vibration the perfect crystal would distort at 0 K, and these numbers are for the undistorted form.", "Charges from +2 to −4 were calculated, in a supercell of 180 atoms whose images lie 12.2 Å apart. There, at one mean-value k-point, away from Γ, VASP relaxed 16 defect structures with PBEsol, and then, with r²SCAN, the best at each charge that the defect held. A relaxation stops, often at its first step in the second functional, once it is predicted to gain under 4 meV more in the first or 8 meV in the second, and that gain is counted. One that runs out of steps may have up to 50 meV left. The size correction (after Kumagai and Oba) uses a static permittivity taken as 11 to 32 by axis. In our DFT code's perturbation theory with r²SCAN a polar vibration is imaginary, at 31i cm⁻¹, so the crystal has no static permittivity of its own, and that vibration is taken as real and very soft. Of three sites it is on the one that is lowest at a charge of +2, by 0.16 and 0.68 eV in PBEsol. Its other charges were started only there, and on another site its levels may differ. Of the six sites that O has, only three were calculated.", "VASP then ran HSE06 on seven of the defect's structures and on the perfect cell, with the atoms held. Those are the states that were stable in r²SCAN or might become so, and the hybrid hasn't tested any other charge. The valence-band top is the perfect cell's highest level, moved by r²SCAN's step from its k-point to the true top, and the gap of 5.8 eV is HSE06's by our DFT code.", "The study in r²SCAN has these doubts. At a charge of −2, but for the move of the conduction-band bottom to HSE06's, electrons are bound hardly more deeply than in the perfect crystal, if at all, and may lie on the host. So that charge isn't counted. At a charge of −4, but for the move of the conduction-band bottom to HSE06's, electrons are bound hardly more deeply than in the perfect crystal, if at all, and may lie on the host. So that charge isn't counted. At a charge of +2, the Si that has lost its O may regain a fourth bond by sharing an anion from nearby. Two thirds of such vacancies relaxed to that form in our runs, but no starting structure had it, and this one may have missed it. Of eight that missed it and were repeated in a larger supercell, two reached it there, in zircon-type YVO₄ and ScVO₄, and their energies fell by 1.7 and 1.0 eV. So here the energy at +2 may be too high, and a level too low or missing. Whether a charge more negative than 0 is stable isn't known, since that turns on an energy that this method can't give. The hybrid ran only on its structures, so a level beside a charge of −2 and −4 isn't settled here either.", "As the Fermi level rises through the gap, the defect's charge seems to go from +2 to +1, then 0, then −2, then −4. (+2/+1) lies 2.62 eV above the valence-band top and 3.15 eV below the conduction-band bottom. (+1/0) lies 2.76 eV above the valence-band top and 3.01 eV below the conduction-band bottom. (0/−2) isn't settled, and came out 5.16 eV above the valence-band top and 0.60 eV below the conduction-band bottom. It takes more than one electron at once, but there the charge −1 lies 0.02 eV higher, so near that a negative U isn't shown. (−2/−4) isn't settled, and came out 5.30 eV above the valence-band top and 0.47 eV below the conduction-band bottom. It takes more than one electron at once, but there the charge −3 lies 0.02 eV higher, so near that a negative U isn't shown.", "Counting from the valence-band top, the study from r²SCAN's energies, in the same gap, has (+2/+1) at 2.52 eV; (+1/0) at 2.81 eV; (0/−2) at 5.11 eV; (−2/−4) at 5.26 eV. Not all of that study's levels are settled.", "At a charge of +2, its nearest Si (at first 1.64 Å away) moves about 0.3 Å outwards. At a charge of +1, with one unpaired electron and 38% of the atoms' spin on one Si, its nearest Si (at first 1.64 Å away) moves about 0.05 Å inwards. At a charge of 0, its nearest Si (at first 1.64 Å away) moves about 0.2 Å inwards. At a charge of −2, with two unpaired electrons and 62% of the atoms' spin on two Y, its nearest Si (at first 1.64 Å away) moves about 0.2 Å inwards. At a charge of −4, its nearest Si (at first 1.64 Å away) moves about 0.25 Å inwards.", "At a charge of −4 the defect has more electrons than its kind usually holds. The extra electrons may be trapped on the host's atoms beside it, and no run shows whether they would be lower if trapped far away.", "The charge +1 is stable by only 0.07 eV, which is within this method's error, so it may not be stable at all. HSE06 often makes so wide a gap too narrow, by a few tenths of an eV or, in the widest, by over 2 eV, so levels may lie further from one edge or both than is given, and one just inside the true gap may be missed."]}, "run_times": {"this_property": ["Our DFT code, r²SCAN single point (60 atoms, 12 k-points): 6 s on 16 vCPUs (AMD EPYC).", "Our DFT code, HSE06 single point with band energies (60 atoms, 9 k-points, bands at 4 k-points): 9.0 min on 16 vCPUs (AMD EPYC).", "Our DFT code, r²SCAN single point with band energies (60 atoms, 30 k-points, bands at 4 k-points): 13 s on 16 vCPUs (AMD EPYC).", "Our DFT code, r²SCAN DFPT Γ-point phonons, permittivity and Born charges with their ground state (60 atoms, 12 k-points, further k-points of its own for the field's response): 3.6 min on 16 vCPUs (AMD EPYC).", "pydefect, finite-size charge corrections, 27 runs: 2 to 4 s each on 4 vCPUs, summing to 86 s.", "Its runs, timed or not, include those on the perfect crystal, and the semilocal search for the defect's structures."]}}